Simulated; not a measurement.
{"formula": "Li2In", "space_group": "Cmcm", "property": "Seebeck coefficient against doping and temperature", "of": {"carriers": "electrons"}, "method": {"name": "Boltzmann equation at a constant relaxation time, on r²SCAN's bands with spin–orbit coupling", "program": "The DFT code and BoltzTraP2 26.3.1", "known_error": "In our tests on six undoped semimetals at 300 K, it had the wrong sign in four, and missed the measured coefficients by 9 to 177 μV/K. In later tests with the DFT code on ScAs and WSi₂, whose bands overlap by over 1 eV, it had the right signs, and missed their small coefficients by up to 7 μV/K. Our only test on a doped crystal whose bands overlap by over 0.1 eV in r²SCAN was Cu₃SbSe₄, which is really a semiconductor, and there it missed measured coefficients by up to 340 μV/K."}, "notes": ["Each mass is that of one parabolic band with as many electrons and the same conductivity or Seebeck coefficient. Those are of the electrons alone, and count the undoped crystal's own among them.", "The values without an axis are for grains of all orientations side by side.", "While one sign of carrier conducts, the coefficient depends on how the relaxation time changes with energy, and not on its length. The second set of values has scattering in proportion to the density of states, which in doped crystals missed measurements by more, nearly always falling short, and sometimes had the wrong sign. Among undoped semimetals it had the measured sign in CoSi, NbP, NbAs, TaAs and ScAs, but on r²SCAN's bands not in Fe₂VAl.", "Doping only moves the Fermi level in the static crystal's bands, which is crude at 10²¹ per cm³. Phonon drag and polarons are left out, and whether the crystal can be so doped or so heated isn't calculated."], "caution": "Some of these results are doubtful; see the notes after them.", "values": {"seebeck_coefficient_microvolt_per_K": null}, "structure": {"cell": {"a": 4.736, "b": 9.968, "c": 4.724}, "sites": [["Li", "4c", 0, 0.0895, 0.25], ["Li", "4c", 0, 0.7422, 0.25], ["In", "4c", 0, 0.4132, 0.25]], "relaxed_in": "r²SCAN", "starting_structure": "a calculated one from the Materials Project"}, "ground_state": {"method": "r²SCAN", "program": "dft", "energy_above_hull_meV_per_atom": 0, "magnetic_order": "none"}, "notes_on_the_results": {"notes": ["The interpolation puts a band edge 49 meV beyond every calculated level, which is more than our check allows. So the figures are only a guide, and aren't counted as this crystal's values.", "The undoped crystal's own electrons and holes change the coefficient by 10 μV/K or more up to 10²¹ per cm³ at 300 K, up to 10²¹ at 600 K and up to 10²¹ at 900 K, and the second set's often at heavier doping and lower temperature too. Those values, of which some even have their sign reversed, hang on the overlap, and on giving electrons and holes the same relaxation time. r²SCAN can close a real gap.", "The bands have an overlap of 3.21 eV, against an overlap of 3.38 eV without spin–orbit coupling. A narrow gap or an overlap can change much with the method, and these results with it.", "Within 0.3 eV of their bottom, the conduction bands have minima at a point near k = (0.56, 0.01, 0.5) (2 valleys). Here k is in the reciprocal axes of the conventional cell. Valleys with a barrier of under 15 meV between them count as one.", "BoltzTraP2 interpolated the bands from 842 k-points that symmetry leaves distinct, and misses further points in and around the overlap by about 12 meV.", "If the real crystal has a gap, even HSE06 may leave it too narrow or closed, since the structure was relaxed without one, which can move the bonds that set it.", "The undoped values hang on the overlap, and the coefficient above all on the assumption that electrons and holes have the same relaxation time. At 300, 600 and 900 K the two sets disagree even in its sign, so the bands alone don't settle it.", "No doping that was calculated gives the coefficient the carriers' own sign, so they have no power factor.", "The remaining notes are on the crystal's structure and ground state.", "Learned potentials relaxed some other structures of this formula and put them higher, and DFT didn't calculate them, so one may still be lower."]}, "run_times": {"this_property": ["r²SCAN+SOC single point with band energies, 4 runs (6 atoms, 432 k-points): from 10 s (bands at 69 k-points) to 27 s (bands at 257 k-points) on 16 vCPUs, summing to 73 s.", "BoltzTraP2, band interpolation and Boltzmann transport (6 atoms, 7 bands, 842 irreducible k-points): 36 s on 4 vCPUs (AMD EPYC).", "BoltzTraP2, band interpolation and search for valleys (6 atoms, 7 bands, 842 irreducible k-points): 28 s on 4 vCPUs (AMD EPYC).", "Together these used 24 vCPU-minutes."]}}